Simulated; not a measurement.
{"formula": "BaPF", "space_group": "Cmcm", "property": "orbital make-up of the electronic states", "method": {"name": "r²SCAN, with Löwdin's projections of the states", "program": "our DFT code", "known_error": "In our tests on 61 crystals, our DFT code and VASP agreed within 0.05 eV on a centre and 1 point on a share nine times in ten, but another choice of orbitals often changes a share by 10 to 60% of itself, and typically moves a centre by 0.1 eV, or by 0.3 for an early metal's d and 0.7 for a metal's p."}, "notes": ["Our DFT code projects the states on free atoms' orbitals, made orthogonal by Löwdin's method, and our own script averages over energy, so counts and shares are approximate.", "A shell's centre is the mean energy of the middle 80% of its filled states, over all its element's atoms, and its marks are the means around their 10% and 90% points. Its count includes its share of the bonds, so a formally empty shell has one too.", "What a shell has below the lowest energy that is counted, as in the 2s bands of N, O and F, is left out, so its count can be short.", "Energies are from the Fermi level, and states are counted down to −12 eV, or −17 for Ba 5p. A shell may have gaps between its marks, so its centre is a mean and needn't be a level. Weight in a distant band can pull a mark far out, and the centre too.", "Densities of states are of both spins, and are converged to about 5%, except beside narrow peaks and in dips. Those at the Fermi level are averaged over about 0.1 eV, so beside a steep edge they take in its tail.", "The rest of the states lies in shells that aren't named, such as most elements' outer s, or in no orbital, as between the atoms. Most metals' empty p shells aren't projected on, so their neighbours' counts and shares take in part of that weight.", "The empty d shell of Ba is projected on for the shares, and not for the counts.", "The d shell of Ba is wide enough to take in part of the neighbours' states, so its weight at the Fermi level can be too high.", "These states are calculated without spin–orbit coupling, which would split Ba 5p."], "structure": {"cell": {"a": 4.421, "b": 14.928, "c": 4.079}, "sites": [["Ba", "4c", 0, 0.146, 0.25], ["P", "4c", 0, 0.465, 0.25], ["F", "4c", 0, 0.744, 0.25]], "relaxed_in": "r²SCAN", "starting_structure": "a calculated one from the Alexandria database"}, "values": {"filled_shells": {"Ba 5p": {"electrons_per_atom": 5.9, "centre_eV": -13.01, "lower_mark_eV": -13.4, "upper_mark_eV": -11.7}, "P 3p": {"electrons_per_atom": 3.8, "centre_eV": -2.77, "lower_mark_eV": -6.7, "upper_mark_eV": -0.7}, "F 2p": {"electrons_per_atom": 5.7, "centre_eV": -5.54, "lower_mark_eV": -5.9, "upper_mark_eV": -5.1}}, "states_at_the_fermi_level_per_eV_per_atom": 0.2, "mean_states_per_eV_per_atom_in_ranges_from_the_fermi_level": {"−1.5 to 0 eV": 0.29, "−0.3 to 0 eV": 0.17, "0 to 0.3 eV": 0.17, "0 to 1.5 eV": 0.12}, "shares_at_the_fermi_level_percent": {"P 3p": 67, "Ba 5d": 19, "F 2p": 1, "the rest": 13}, "states_at_the_fermi_level_per_eV_per_atom_of_its_element": {"Ba 5d": 0.11, "P 3p": 0.39, "F 2p": 0.007}}, "ground_state": {"method": "r²SCAN", "program": "our DFT code", "energy_above_hull_meV_per_atom": 25, "magnetic_order": "none"}, "notes_on_the_results": {"notes": ["Within 1.5 eV of the Fermi level the density of states, per eV and atom and averaged over about 0.1 eV, is highest (0.44) at −1.25 eV. Within 1.5 eV of the Fermi level it is lowest (0.079) at the upper end of that range."]}, "run_times": {"this_property": ["Our DFT code, r²SCAN single point with density of states, 2 runs (6 atoms, 9×9×9 k-mesh, 16×16×16 k-mesh for the density of states): 17 to 19 s each on 16 vCPUs (AMD EPYC).", "Of these, the runs added for the analysis of the shells (methods run: r²SCAN) used 4.5 vCPU-minutes.", "Of these, the runs added for the analysis of the Fermi level (methods run: r²SCAN) used 5.1 vCPU-minutes.", "A calculation may also rest on runs that weren't added for it."]}}